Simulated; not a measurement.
{"formula": "Ca3MgTe4", "space_group": "P4/mmm", "property": "refractive index and optical absorption", "method": {"name": "r²SCAN with spin–orbit coupling, by independent particles, with the shift that would give HSE06's gap without the coupling, and without excitons, local fields or phonons", "program": "dft", "known_error": "In our tests it missed 15 measured gaps of compounds of Tl, Pb or Bi by 0.4 eV on average, mostly too low, and eight refractive indices were 4% too high."}, "notes": ["Each transition is smeared by 0.1 eV, which limits how well an onset is placed.", "The onsets share the error of HSE06's gap. In our tests on 150 semiconductors to which it gave 1 to 4 eV, HSE06 missed the measured gap by 0.3 eV on average, and was up to about 1 eV too narrow in ionic ones.", "The remaining notes are on the crystal's structure and ground state.", "The gap in r²SCAN+rVV10 is typically 20 to 30% too narrow, by our tests.", "With spin–orbit coupling a gap in r²SCAN+rVV10 is usually too narrow, so it needn't be nearer the real one than the gap without."], "caution": "Some of these results are doubtful; see the notes after them.", "values": {"refractive_index_at_long_wavelengths": 2.52, "electronic_permittivity": 6.34, "refractive_index_at_589_nm": 2.74, "refractive_index_at_589_nm_by_polarisation": {"across c": 2.75, "along c": 2.74}, "birefringence_at_long_wavelengths": 0.004, "birefringence_at_589_nm": 0.013, "abbe_number": null, "onset_of_direct_absorption_at_1_per_μm_eV": 2.47, "onset_above_band_gap_eV": 0.66, "onset_of_direct_absorption_at_10_per_μm_eV": 3.42, "direct_absorption_at_589_nm_per_μm": 0.027, "efficiency_of_an_ideal_solar_cell_0.5_μm_thick_by_direct_absorption_percent": 9.8}, "structure": {"cell": {"a": 4.432, "c": 12.46}, "sites": [["Ca", "1a", 0, 0, 0], ["Ca", "2h", 0.5, 0.5, 0.2533], ["Mg", "1b", 0, 0, 0.5], ["Te", "1c", 0.5, 0.5, 0], ["Te", "1d", 0.5, 0.5, 0.5], ["Te", "2g", 0, 0, 0.259]], "relaxed_in": "r²SCAN+rVV10", "starting_structure": "a calculated one from the Alexandria database"}, "ground_state": {"method": "r²SCAN+rVV10", "program": "dft", "energy_above_hull_meV_per_atom": 36, "magnetic_order": "none"}, "notes_on_the_results": {"notes": ["Every transition is moved up by 0.36 eV, which without the coupling would make the least direct gap 2.24 eV, as in HSE06. The coupling narrows r²SCAN's least direct gap by 0.28 eV, to 1.60 eV, which the shift makes 1.96 eV. It narrows r²SCAN's band gap by 0.28 eV, and the same change turns the 2.09 eV in HSE06 into 1.81 eV.", "Direct absorption that is under 1 per μm, but can still matter in a thick piece, begins at the least direct gap of 1.96 eV. The absorption at 589 nm is rough: near that height above the edge, a sum on this k-mesh without the coupling is up to 150% off the converged absorption. The absorption that is given below without the coupling is the converged one.", "Some polarisation reaches 1 per μm at 2.41 eV, and at 2.52 eV all of them do, a spread of 0.11 eV. By axis, it is first reached at 2.52 eV across c and 2.41 eV along c.", "Up to 9 eV, the mean ε₂, smoothed by 0.1 eV, has peaks of 9.1 at 4.2 eV and 11 at 5.4 eV.", "Light of 589 nm lies above the direct gap, so the index there is the real part of a complex one, which we haven't tested and which can change fast with the wavelength. The mean index rises by 0.2023 from 656 to 486 nm, for an Abbe number of 8.6, which doesn't count, since the crystal absorbs at or near those wavelengths.", "Sunlight (AM1.5G) offers 19.5 mA/cm² above the band gap of 1.81 eV, of which a film 500 nm thick on a mirror, with no reflection at its front, absorbs 7.2 by direct transitions. With only the radiative loss of a perfect absorber with that gap, a film's efficiency would be 9.8%.", "Without the coupling, by the same functional and shift, absorption would reach 1 per μm at 2.65 eV, which is 0.56 eV above its band gap of 2.09 eV; the index at 589 nm would be 2.72; a film's efficiency would be 7.8%."]}, "run_times": {"this_property": ["r²SCAN single point, 2 runs (8 atoms): 6 s (36 k-points) and 8 s (144 k-points) on 4 vCPUs (AMD EPYC).", "r²SCAN single point with band energies, 2 runs (8 atoms, 36 k-points): 6 s (bands at 6 k-points) and 11 s (bands at 39 k-points) on 4 vCPUs (AMD EPYC).", "HSE06 single point with band energies (8 atoms, 36 k-points, bands at 4 k-points): 13 s on 16 vCPUs (AMD EPYC).", "r²SCAN+SOC single point with band energies (8 atoms, 36 k-points, with a search for the band edges over many further k-points): 12 s on 16 vCPUs (AMD EPYC).", "r²SCAN+SOC single point with independent-particle optics (8 atoms, 147 k-points, 9,408-point k-mesh for the optics, 222 bands): 10 min on 16 vCPUs (AMD EPYC).", "r²SCAN single point with independent-particle optics (8 atoms, 147 k-points, 9,408-point k-mesh for the optics, 111 bands): 75 s on 16 vCPUs (AMD EPYC).", "r²SCAN single point with independent-particle optics (8 atoms, 100 k-points, 50-point k-mesh for the optics, 111 bands, k·p interpolation between the k-points): 76 s on 4 vCPUs (AMD EPYC).", "Together these used 3.3 vCPU-hours."]}}